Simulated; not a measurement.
{"formula": "Ca2YRh", "space_group": "Amm2", "property": "one free layer's structure and bands, and the energy to peel it off the crystal", "method": {"name": "r²SCAN+rVV10", "program": "dft", "known_error": "In our tests its exfoliation energies lay within the wide scatter of measurements for three crystals and 35% under the one measurement for a fourth, and of gapless layers only graphene has been compared, whose work function it put 0.3 eV too low."}, "notes": ["The layer is polar, so its work functions are for its lower face and then its upper one, by the heights in its structure.", "The layer's values leave out spin–orbit coupling.", "The layer was relaxed with about 14 Å of vacuum between its images, keeping its symmetry, and wasn't tested for distortions or unstable vibrations. Its cell is converged to about 0.3% by its stress, with any steps made between relaxations in fixed cells.", "The space group and the ground state are the bulk crystal's, as are the sizes of the errors in the later notes, though their warnings about the method hold for the layer too."], "caution": "Some of these results are doubtful; see the notes after them.", "structure": {"free_layer": {"layer_group_in_its_standard_setting": "pmm2", "cell": {"a": 3.723, "b": 4.038, "gamma": 90.0}, "columns": ["element", "x", "y", "height_Å"], "atoms": [["Ca", 0.0, 0.0, -2.635], ["Ca", 0.5, 0.0, 2.635], ["Y", 0.0, 0.5, 0.208], ["Rh", 0.5, 0.0, -0.353]], "relaxed_in": "r²SCAN+rVV10"}, "bulk_crystal": {"cell": {"a": 3.707, "b": 4.061, "c": 16.532}, "sites": [["Ca", "2a", 0, 0, 0], ["Ca", "2b", 0.5, 0, 0.3244], ["Y", "2a", 0, 0, 0.6752], ["Rh", "2b", 0.5, 0, 0.145]], "relaxed_in": "r²SCAN+rVV10", "starting_structure": "a calculated one from the Alexandria database"}}, "values": {"exfoliation_energy_meV_per_Å2": 61.8, "exfoliation_energy_meV_per_atom": 233, "layer_band_gap_eV": 0.0, "layer_states_at_fermi_level_per_eV_per_atom": 0.43, "layer_work_function_eV": [2.62, 2.54], "layer_step_in_vacuum_level_eV": 0.08, "layer_magnetic_order": "none", "layer_thickness_between_outermost_nuclei_Å": 5.27, "layer_strain_when_freed_percent": {"least": -0.6, "greatest": 0.4}, "layer_spacing_in_the_crystal_Å": 8.27, "shortest_contact_between_layers_Å": 4.0}, "ground_state": {"method": "r²SCAN+rVV10", "program": "dft", "energy_above_hull_meV_per_atom": 122, "magnetic_order": "none"}, "notes_on_the_results": {"notes": ["Those differ slightly, which adds to the error of any difference between the runs, and can by itself fail a check.", "The shortest contact between the crystal's layers is Ca–Ca, which may be partly a chemical bond, unlike those in the van der Waals crystals of our tests."]}, "run_times": {"this_property": ["r²SCAN+rVV10 single point, 3 runs (4 atoms, 1,680 k-points): 17 to 26 s each on 16 vCPUs (AMD EPYC), summing to 62 s.", "r²SCAN+rVV10 single point, 4 runs (4 atoms, 210 k-points, cell with vacuum): from 30 s to 3.4 min (spin-polarised) on 4 vCPUs (AMD EPYC), summing to 7.5 min.", "r²SCAN+rVV10 relaxation in a fixed cell, 4 runs (4 atoms, 210 k-points, cell with vacuum): from 29 s (3 steps) to 38 s (4 steps) on 16 vCPUs (AMD EPYC), summing to 2.3 min.", "r²SCAN+rVV10 single point with band energies (4 atoms, 210 k-points, bands at 174 k-points, cell with vacuum): 21 s on 16 vCPUs (AMD EPYC).", "Together these used 89 vCPU-minutes."]}}